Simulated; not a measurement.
{"series": "decomposition of an adsorbed fragment, as the crystal changes (reaction: SiCl₂* → SiCl* + Cl*; face: (001)-2×1; cover of the other sites: none; strain: that of growth on Si; bridging the two atoms of one dimer (Si and Si))", "what_changes": "the crystal", "about": "These values are gathered from the members' own records, and the series may have further members that aren't given here. A pair of members is compared in the methods that have both. The methods disagree on it if two put it in opposite orders, each by more than any stated margin, and it's otherwise too close to tell if one is within that margin. Signs are counted likewise. A percentage is null where the mean size is within the margin. Agreement between methods doesn't show that they're right.", "quantities": [{"quantity": "the barrier from the lowest earlier minimum on the surface to the saddle, in eV", "methods_and_checks": ["Plane-wave PAW DFT on slabs in the DFT code, with no zero-point terms. A learned potential proposed the structures, r²SCAN+rVV10 converged them, and any other method is a single point on those. This sort of step missed our check against measurements. Against a barrier that we estimated from the measured lifetime of SiH₃ on Si(001) and an assumed prefactor, with zero-point terms added and the lowest of our mechanisms, r²SCAN+rVV10 was 0.34 eV too low (36% of its size). On the same structures the error was 0.34 eV (37%) in HSE06-D3(BJ), 0.53 eV (56%) in rev-vdW-DF2, 0.40 eV (43%) in RPBE. RPBE has no dispersion term, so can put a state that dispersion binds, as it does a large adsorbed molecule, far too high. The methods' agreement is therefore also counted without it."], "members": [{"member": "Si", "note": "Its own record lists a doubt.", "r²SCAN+rVV10": 0.67, "HSE06-D3(BJ)": 0.74, "rev-vdW-DF2": 0.53, "RPBE": 0.62}, {"member": "Si₀.₅Ge₀.₅", "note": "Its own record lists a doubt. ", "r²SCAN+rVV10": 0.55, "HSE06-D3(BJ)": 0.64, "rev-vdW-DF2": 0.35, "RPBE": 0.44}], "agreement": {"margin": 0.03, "all methods but RPBE": {"on_each_member's_sign": {"agree": 2, "disagree": 0}, "on_each_pair's_order": {"agree": 1, "disagree": 0}}, "all methods": {"on_each_member's_sign": {"agree": 2, "disagree": 0}, "on_each_pair's_order": {"agree": 1, "disagree": 0}}, "HSE06-D3(BJ) against r²SCAN+rVV10": {"on_each_member's_sign": {"agree": 2, "disagree": 0}, "on_each_pair's_order": {"agree": 1, "disagree": 0}, "mean_difference": 0.08, "mean_absolute_difference_as_percent_of_the_mean_size": 13.1, "mean_absolute_difference_in_changes_between_members_as_percent_of_their_mean_size": 16.7}, "rev-vdW-DF2 against r²SCAN+rVV10": {"on_each_member's_sign": {"agree": 2, "disagree": 0}, "on_each_pair's_order": {"agree": 1, "disagree": 0}, "mean_difference": -0.17, "mean_absolute_difference_as_percent_of_the_mean_size": 27.9, "mean_absolute_difference_in_changes_between_members_as_percent_of_their_mean_size": 50.0}, "RPBE against r²SCAN+rVV10": {"on_each_member's_sign": {"agree": 2, "disagree": 0}, "on_each_pair's_order": {"agree": 1, "disagree": 0}, "mean_difference": -0.08, "mean_absolute_difference_as_percent_of_the_mean_size": 13.1, "mean_absolute_difference_in_changes_between_members_as_percent_of_their_mean_size": 50.0}}}, {"quantity": "the largest rise on the whole way from the reactants to the products, any desorption included, in eV", "methods_and_checks": ["Plane-wave PAW DFT on slabs in the DFT code, with no zero-point terms. A learned potential proposed the structures, r²SCAN+rVV10 converged them, and any other method is a single point on those. This sort of step missed our check against measurements. Against a barrier that we estimated from the measured lifetime of SiH₃ on Si(001) and an assumed prefactor, with zero-point terms added and the lowest of our mechanisms, r²SCAN+rVV10 was 0.34 eV too low (36% of its size). On the same structures the error was 0.34 eV (37%) in HSE06-D3(BJ), 0.53 eV (56%) in rev-vdW-DF2, 0.40 eV (43%) in RPBE. RPBE has no dispersion term, so can put a state that dispersion binds, as it does a large adsorbed molecule, far too high. The methods' agreement is therefore also counted without it."], "members": [{"member": "Si", "note": "Its own record lists a doubt.", "r²SCAN+rVV10": 0.67, "HSE06-D3(BJ)": 0.74, "rev-vdW-DF2": 0.53, "RPBE": 0.62}, {"member": "Si₀.₅Ge₀.₅", "note": "Its own record lists a doubt. ", "r²SCAN+rVV10": 0.55, "HSE06-D3(BJ)": 0.64, "rev-vdW-DF2": 0.35, "RPBE": 0.44}], "agreement": {"margin": 0.03, "all methods but RPBE": {"on_each_member's_sign": {"agree": 2, "disagree": 0}, "on_each_pair's_order": {"agree": 1, "disagree": 0}}, "all methods": {"on_each_member's_sign": {"agree": 2, "disagree": 0}, "on_each_pair's_order": {"agree": 1, "disagree": 0}}, "HSE06-D3(BJ) against r²SCAN+rVV10": {"on_each_member's_sign": {"agree": 2, "disagree": 0}, "on_each_pair's_order": {"agree": 1, "disagree": 0}, "mean_difference": 0.08, "mean_absolute_difference_as_percent_of_the_mean_size": 13.1, "mean_absolute_difference_in_changes_between_members_as_percent_of_their_mean_size": 16.7}, "rev-vdW-DF2 against r²SCAN+rVV10": {"on_each_member's_sign": {"agree": 2, "disagree": 0}, "on_each_pair's_order": {"agree": 1, "disagree": 0}, "mean_difference": -0.17, "mean_absolute_difference_as_percent_of_the_mean_size": 27.9, "mean_absolute_difference_in_changes_between_members_as_percent_of_their_mean_size": 50.0}, "RPBE against r²SCAN+rVV10": {"on_each_member's_sign": {"agree": 2, "disagree": 0}, "on_each_pair's_order": {"agree": 1, "disagree": 0}, "mean_difference": -0.08, "mean_absolute_difference_as_percent_of_the_mean_size": 13.1, "mean_absolute_difference_in_changes_between_members_as_percent_of_their_mean_size": 50.0}}}, {"quantity": "the reaction energy, in eV", "methods_and_checks": ["Plane-wave PAW DFT on slabs in the DFT code, with no zero-point terms. A learned potential proposed the structures, r²SCAN+rVV10 converged them, and any other method is a single point on those. This sort of step missed our check against measurements. Against a barrier that we estimated from the measured lifetime of SiH₃ on Si(001) and an assumed prefactor, with zero-point terms added and the lowest of our mechanisms, r²SCAN+rVV10 was 0.34 eV too low (36% of its size). On the same structures the error was 0.34 eV (37%) in HSE06-D3(BJ), 0.53 eV (56%) in rev-vdW-DF2, 0.40 eV (43%) in RPBE. RPBE has no dispersion term, so can put a state that dispersion binds, as it does a large adsorbed molecule, far too high. The methods' agreement is therefore also counted without it."], "members": [{"member": "Si", "note": "Its own record lists a doubt.", "r²SCAN+rVV10": -0.04, "HSE06-D3(BJ)": 0.01, "rev-vdW-DF2": -0.02, "RPBE": 0.08}, {"member": "Si₀.₅Ge₀.₅", "note": "Its own record lists a doubt.", "r²SCAN+rVV10": -0.06, "HSE06-D3(BJ)": 0.04, "rev-vdW-DF2": -0.13, "RPBE": -0.13}], "agreement": {"margin": 0.03, "all methods but RPBE": {"on_each_member's_sign": {"agree": 0, "disagree": 1, "too_close_to_tell": 1}, "on_each_pair's_order": {"agree": 0, "disagree": 0, "too_close_to_tell": 1}}, "all methods": {"on_each_member's_sign": {"agree": 0, "disagree": 2}, "on_each_pair's_order": {"agree": 0, "disagree": 0, "too_close_to_tell": 1}}, "HSE06-D3(BJ) against r²SCAN+rVV10": {"on_each_member's_sign": {"agree": 0, "disagree": 1, "too_close_to_tell": 1}, "on_each_pair's_order": {"agree": 0, "disagree": 0, "too_close_to_tell": 1}, "mean_difference": 0.075, "mean_absolute_difference_as_percent_of_the_mean_size": 150.0, "mean_absolute_difference_in_changes_between_members_as_percent_of_their_mean_size": null}, "rev-vdW-DF2 against r²SCAN+rVV10": {"on_each_member's_sign": {"agree": 1, "disagree": 0, "too_close_to_tell": 1}, "on_each_pair's_order": {"agree": 0, "disagree": 0, "too_close_to_tell": 1}, "mean_difference": -0.025, "mean_absolute_difference_as_percent_of_the_mean_size": 90.0, "mean_absolute_difference_in_changes_between_members_as_percent_of_their_mean_size": null}, "RPBE against r²SCAN+rVV10": {"on_each_member's_sign": {"agree": 1, "disagree": 1}, "on_each_pair's_order": {"agree": 0, "disagree": 0, "too_close_to_tell": 1}, "mean_difference": 0.025, "mean_absolute_difference_as_percent_of_the_mean_size": 190.0, "mean_absolute_difference_in_changes_between_members_as_percent_of_their_mean_size": null}}}]}